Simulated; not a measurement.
{"formula": "BaAu6Sn8", "space_group": "R-3", "property": "relaxed structure and formation energy", "method": {"name": "r²SCAN", "program": "dft", "known_error": "On alloys and other crystals with few anions or none in our tests, it missed measured formation enthalpies by 0.05 eV per atom and volumes by 1.5% on average. Its competing phases and elements may have used any of our builds. Put on one zero, their energies agreed within 0.13 meV per atom in nine of ten, but about one magnetic run in fifty ended in another state."}, "notes": ["The values with spin–orbit coupling rest on a further run, with no atom moved. All the others leave it out.", "The hull is built from a list of measured and predicted phases of these elements, in the same method. Most of those were relaxed by a learned potential and then loosely by DFT, which in a few left the potential's cell as it was.", "In our tests the cohesive energies of 22 transition metals missed by 0.4 eV per atom on average, and a compound carries its elements' errors in proportion.", "The states at the Fermi level are averaged over about 0.1 eV.", "A label such as Sn1 counts that element's sites, in the structure's order.", "The formation energy is relative to bcc Ba, fcc Au and grey Sn.", "Our list of phases has no other structure of this formula, so none was compared.", "r²SCAN puts grey tin, the reference for Sn, about 0.1 eV per atom too far below white tin, the metal (against the real difference in Mehl et al., arXiv:2010.07168). So a metal's formation energy can be about 0.1 eV too high for each Sn atom, as our fit to measured intermetallics also finds, with a wide scatter. That changes its energy above the hull only where elemental Sn is a competing phase."], "values": {"formation_energy_eV_per_atom": -0.159, "energy_above_hull_meV_per_atom": 132, "cohesive_energy_eV_per_atom": 3.4, "band_gap_eV": 0.0, "states_at_fermi_level_per_eV_per_atom": 0.44, "unenhanced_sommerfeld_coefficient_mJ_per_K2_per_mol_of_atoms": 1.03, "density_g_per_cm3": 9.37, "volume_Å3_per_atom": 26.8, "magnetic_order": "none", "formation_energy_with_spin_orbit_eV_per_atom": -0.164, "band_gap_with_spin_orbit_eV": 0.0, "states_at_fermi_level_with_spin_orbit_per_eV_per_atom": 0.47, "dimensions_of_bonding": 3, "is_polar": false, "nearest_neighbours_Å": {"Au–Sn": 2.72, "Ba–Au": 3.39}, "neighbours": {"Ba": "6 Au at 3.39 Å and 6 Sn at 3.60 Å", "Au": "6 Sn (5 at 2.72 to 2.94 and 1 at 3.54 Å) and 1 Ba at 3.39 Å", "Sn1": "6 Au (3 at 2.94 and 3 at 3.54 Å)", "Sn2": "4 Au at 2.72 to 2.85 Å, 2 Sn at 3.41 Å and 1 Ba at 3.60 Å"}, "lowest_mixture_of_other_formulas": [{"formula": "Au2Sn3", "space_group": "Pnma", "share_of_atoms": 0.667, "formation_energy_eV_per_atom": -0.115, "structure_is_from": "our own calculations"}, {"formula": "BaAu2Sn2", "space_group": "P4/nmm", "share_of_atoms": 0.333, "formation_energy_eV_per_atom": -0.641}], "energy_above_that_mixture_meV_per_atom": 132}, "structure": {"cell": {"a": 7.983, "c": 21.852}, "sites": [["Ba", "3a", 0, 0, 0], ["Au", "18f", 0.001, 0.3044, 0.2452], ["Sn", "6c", 0, 0, 0.3212], ["Sn", "18f", -0.0019, 0.3575, 0.7818]], "relaxed_in": "r²SCAN", "before_relaxation": {"source": "a calculated one from the Alexandria database", "space_group": "R-3", "cell": {"a": 8.016, "c": 21.991}, "sites": [["Ba", "3a", 0, 0, 0], ["Au", "18f", 0.0082, 0.3113, 0.2494], ["Sn", "6c", 0, 0, 0.3285], ["Sn", "18f", 0.0045, 0.3579, 0.784]]}}, "notes_on_the_results": {"notes": ["DFT reaches this structure both by itself and after a learned potential has taken the relaxation's first steps. No distortion of lower symmetry was looked for, except any that an order of spins or orbitals brings, so the crystal may be unstable against one.", "No lower state came from starting with parallel spins."]}, "run_times": {"relaxation_and_ground_state": ["The learned potential PET-MAD, first guess at the structure, which DFT may not use (15 atoms): 12 s on 4 vCPUs (AMD EPYC).", "r²SCAN single point, 3 runs (15 atoms): from 17 s to 19 s (both of those: 3×3×3 k-mesh, spin-polarised) on 4 vCPUs (Intel Xeon), summing to 53 s.", "r²SCAN single point, 3 runs (15 atoms): from 11 s to 35 s (both of those: 98 k-points, spin-polarised, light settings) on 16 vCPUs (Intel Xeon), summing to 65 s.", "r²SCAN relaxation, 2 runs (15 atoms): 8 s (50 k-points, 5 steps) and 16 s (100 k-points, 6 steps) on 16 vCPUs (Intel Xeon).", "r²SCAN single point with band energies (15 atoms, 5×5×5 k-mesh, bands at 112 k-points): 31 s on 16 vCPUs (Intel Xeon).", "r²SCAN single point with density of states (15 atoms, 4×4×4 k-mesh, 8×8×8 k-mesh for the density of states): 19 s on 16 vCPUs (Intel Xeon).", "r²SCAN+SOC single point with density of states (15 atoms, 4×4×4 k-mesh, 8×8×8 k-mesh for the density of states): 40 s on 16 vCPUs (AMD EPYC).", "Together these used 52 vCPU-minutes."]}}